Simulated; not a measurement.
{"formula": "PdAu2Sn2", "space_group": "C2/c", "property": "orbital make-up of the electronic states", "method": {"name": "r²SCAN, with Löwdin's projections of the states", "program": "our DFT code", "known_error": "In our tests on 61 crystals, our DFT code and VASP agreed within 0.05 eV on a centre and 1 point on a share nine times in ten, but another choice of orbitals often changes a share by 10 to 60% of itself, and typically moves a centre by 0.1 eV, or by 0.3 for an early metal's d and 0.7 for a metal's p."}, "notes": ["Our DFT code projects the states on free atoms' orbitals, made orthogonal by Löwdin's method, and our own script averages over energy, so counts and shares are approximate.", "A shell's centre is the mean energy of the middle 80% of its filled states, over all its element's atoms, and its marks are the means around their 10% and 90% points. Its count includes its share of the bonds, so a formally empty shell has one too.", "Energies are from the Fermi level, and states are counted down to −12 eV, or −17 for Sn 5s and Sn 5p. A shell may have gaps between its marks, so its centre is a mean and needn't be a level. Weight in a distant band can pull a mark far out, and the centre too.", "Densities of states are of both spins, and are converged to about 5%, except beside narrow peaks and in dips. Those at the Fermi level are averaged over about 0.1 eV, so beside a steep edge they take in its tail.", "The rest of the states lies in shells that aren't named, such as most elements' outer s, or in no orbital, as between the atoms. Most metals' empty p shells aren't projected on, so their neighbours' counts and shares take in part of that weight.", "These states are calculated without spin–orbit coupling, which would split Au 5d and Sn 5p."], "structure": {"cell": {"a": 8.973, "b": 6.729, "c": 7.067, "beta": 110.84}, "sites": [["Pd", "4e", 0, 0.2247, 0.25], ["Au", "8f", 0.1117, 0.3821, 0.9495], ["Sn", "8f", 0.1609, 0.0976, 0.6521]], "relaxed_in": "r²SCAN", "starting_structure": "a calculated one from the Alexandria database"}, "values": {"filled_shells": {"Pd 4d": {"electrons_per_atom": 9.4, "centre_eV": -3.02, "lower_mark_eV": -5.0, "upper_mark_eV": -1.7}, "Au 5d": {"electrons_per_atom": 9.7, "centre_eV": -4.77, "lower_mark_eV": -6.2, "upper_mark_eV": -2.9}, "Sn 5s": {"electrons_per_atom": 1.6, "centre_eV": -6.98, "lower_mark_eV": -9.9, "upper_mark_eV": -1.3}, "Sn 5p": {"electrons_per_atom": 2.5, "centre_eV": -3.71, "lower_mark_eV": -7.5, "upper_mark_eV": -0.6}}, "states_at_the_fermi_level_per_eV_per_atom": 0.31, "mean_states_per_eV_per_atom_in_ranges_from_the_fermi_level": {"−1.5 to 0 eV": 0.42, "−0.3 to 0 eV": 0.36, "0 to 0.3 eV": 0.29, "0 to 1.5 eV": 0.34}, "shares_at_the_fermi_level_percent": {"Sn 5p": 48, "Pd 4d": 12, "Au 5d": 10, "Sn 5s": 10, "the rest": 20}, "states_at_the_fermi_level_per_eV_per_atom_of_its_element": {"Pd 4d": 0.19, "Au 5d": 0.082, "Sn 5s": 0.078, "Sn 5p": 0.38}}, "ground_state": {"method": "r²SCAN", "program": "our DFT code", "energy_above_hull_meV_per_atom": 89, "magnetic_order": "none"}, "notes_on_the_results": {"notes": ["Within 1.5 eV of the Fermi level the density of states, per eV and atom and averaged over about 0.1 eV, is highest (0.58) at the lower end of that range. Within 1.5 eV of the Fermi level it is lowest (0.29) at +0.25 eV."]}, "run_times": {"this_property": ["Our DFT code, r²SCAN single point with density of states (10 atoms, 294 k-points, 1,690-point k-mesh for the density of states): 75 s on 16 vCPUs (Intel Xeon)."]}}